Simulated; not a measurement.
{"formula": "Mg3FeO4", "space_group": "Fmmm", "property": "phonon spectrum", "method": {"name": "harmonic phonons by finite displacements in r²SCAN+U", "program": "Our DFT code for the forces and phonopy 4.13 for the interpolation, with our own scripts for the force constants and sums", "known_error": "In our tests of r²SCAN, 11 of 136 crystals with a measured structure had an imaginary mode, and in 7 crystals whose lowest mode was at 20i to 73i cm⁻¹, VASP's lay within 9 cm⁻¹ of it."}, "notes": ["The force constants are from frozen waves at 5 distinct wavevectors, on a superlattice that is at least 8 Å across.", "The LO–TO splitting is from Born charges and ε∞ found by perturbation theory in our DFT code with PBEsol+U, on the crystal as relaxed in PBEsol+U, with a U of 3.5 eV on Fe, so the longitudinal modes and the highest frequency are less sure than the rest.", "The optical frequencies at Γ are without the shift of the longitudinal modes.", "The zone's boundary is listed only where a wave doubles the cell.", "The dispersion's lines are in the reciprocal axes of the conventional cell, and run from Γ up to the wave that doubles the primitive cell. A point with * is interpolated, which is least sure for the lowest branches, and can make a real mode imaginary. At ζ = 0 the longitudinal modes have their shift for that direction. On a superlattice under 10 Å across, a low mode with * can be off by half or more, as one was in our test of HfVGe.", "A negative frequency is an imaginary one.", "Wavevectors q are in the reciprocal axes of the conventional cell.", "The remaining notes are on the crystal's structure and ground state.", "In our tests on oxides, the gap in r²SCAN with a U missed measured ones by 0.5 eV on average, and was about as often too wide as too narrow.", "r²SCAN+U can choose the wrong magnetic order, or give one to a crystal that really has none.", "With a U, an order of the d orbitals can distort a crystal far more than it really does."], "caution": "Some of these results are doubtful; see the notes after them.", "values": {"has_imaginary_modes": null, "most_imaginary_frequency_cm-1": null, "most_imaginary_at": null, "highest_frequency_cm-1": null, "optical_frequencies_at_gamma_cm-1": null, "highest_longitudinal_frequency_at_gamma_cm-1": null, "frequencies_at_zone_boundary_cm-1": null, "dispersion_cm-1": null, "density_of_states": null, "mean_frequency_cm-1": null, "zero_point_energy_meV_per_atom": null, "vibrational_entropy_J_per_K_mol_atoms": null, "isochoric_heat_capacity_J_per_K_mol_atoms": null}, "structure": {"cell": {"a": 5.96, "b": 6.007, "c": 8.554}, "sites": [["Mg", "4a", 0, 0, 0], ["Mg", "8f", 0.25, 0.25, 0.25], ["Fe", "4b", 0, 0, 0.5], ["O", "8e", 0.25, 0.25, 0], ["O", "8i", 0, 0, 0.2418]], "relaxed_in": "r²SCAN+U (U = 2.5 eV on Fe)", "starting_structure": "a calculated one from the Alexandria database"}, "ground_state": {"method": "r²SCAN+U", "program": "our DFT code", "energy_above_hull_meV_per_atom": 14, "magnetic_order": "antiferromagnetic"}, "notes_on_the_results": {"notes": ["There are imaginary modes at 3 of the 5 wavevectors that were calculated. The lowest calculated mode is 1905i cm⁻¹ at the zone-boundary point q = (1, 0, 0). It has 99% of its kinetic energy on O. O moves furthest. So the crystal, as calculated, would distort at 0 K. But the noise in the force constants is put at 18.97 eV/Å², far above the usual. With a Hubbard U that can mean that the slightest shifts rearrange the electrons, so that the forces aren't proportional to them. The size of that frequency then means little.", "The sums over the modes don't count as values, since they need every mode to be real. With every imaginary mode, which is 4.0% of all, taken as a real one of the same size, the sums over the zone give a mean frequency of 395 cm⁻¹, a zero-point energy of 73.5 meV per atom, and at 298 K an entropy of 15.0 and a heat capacity of 18.6 J/(K·mol of atoms).", "With a Hubbard U, so large an imaginary mode, beside unusually noisy force constants, probably means that the electrons' calculated state is itself unstable, or nearly so, to an order of charges or orbitals that its cell or symmetry leaves out. It then doesn't show that the real crystal distorts. So none of its frequencies counts as a value.", "The forces are those of its calculated antiferromagnetic order at 0 K.", "Its d or f orbitals are ordered, and how its modes split depends on which of their states the search found.", "The remaining notes are on the crystal's structure and ground state.", "The crystal's structure is within 0.1 Å of space group I4/mmm.", "The crystal's relaxation began in space group I4/mmm with 8 atoms in the primitive cell, and didn't keep that symmetry.", "The lowest calculated mixture of competing phases rests on the fitted energy of Fe, with which that metal's compounds are usually off by 0.1 eV for each of its atoms, and seldom by over 0.3. Alloys and other metal-rich compounds of Fe are left out in r²SCAN+U, and one of them might lower the mixture."]}, "run_times": {"this_property": ["Our DFT code, r²SCAN+U single point (16 atoms, 128 k-points, spin-polarised): 30 s on 4 vCPUs (Intel Xeon).", "Our DFT code, r²SCAN+U single point, 38 runs (spin-polarised): from 17 s (16 atoms, 128 k-points) to 4.1 min (32 atoms, 64 k-points) on 16 vCPUs (Intel Xeon), summing to 44 min.", "Our DFT code, PBEsol+U single point, 5 runs (16 atoms, spin-polarised): from 6 s (36 k-points, light settings) to 22 s (288 k-points) on 4 vCPUs (Intel Xeon), summing to 59 s.", "Our DFT code, PBEsol+U search for the lowest filling of the orbitals, 2 runs (16 atoms, 3×3×3 k-mesh, spin-polarised, light settings): 3 to 18 s each on 4 vCPUs (Intel Xeon).", "Our DFT code, PBEsol+U relaxation (16 atoms, 60 k-points, spin-polarised, 4 steps): 12 s on 4 vCPUs (Intel Xeon).", "Our DFT code, PBEsol+U single point with band energies (16 atoms, 288 k-points, bands at 76 k-points, spin-polarised): 12 s on 16 vCPUs (Intel Xeon).", "Our DFT code, PBEsol+U single point with band energies (16 atoms, 288 k-points, bands at 4 k-points, spin-polarised): 17 s on 4 vCPUs (Intel Xeon).", "Our DFT code, PBEsol+U DFPT permittivity and Born charges with their ground state (16 atoms, 5×5×5 k-mesh, further k-points of its own for the field's response, spin-polarised): 49 s on 16 vCPUs (Intel Xeon).", "phonopy, phonon spectrum and thermal properties from given force constants (8 atoms): 4 s on 4 vCPUs (AMD EPYC).", "phonopy, phonon density of states from given force constants (8 atoms): 3 s on 4 vCPUs (AMD EPYC).", "phonopy, phonon dispersion from given force constants (8 atoms): 2 s on 4 vCPUs (AMD EPYC).", "Together these used 12 vCPU-hours."]}}